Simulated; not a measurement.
{"what": "Modifying a surface, as before an etch: added O, on bare Au(100)", "coverage": "8 O atoms in the cell, which is 5.9 per nm², or 1/2 for each (1×1) cell of the unreconstructed face", "series": "The coverage changes, through 1, 4, 8, 12, 16, 24 and 32 in the cell.", "method": "Plane-wave PAW DFT in our DFT code, with a smooth cutoff centred on 570 eV, a Γ-centred 3×3 mesh, a dipole correction, and Gaussian smearing of 0.2 eV, extrapolated to zero. Slabs and gases were relaxed in r²SCAN+rVV10. RPBE and rev-vdW-DF2 are single points on the r²SCAN+rVV10 structures and lattice, and of those only rev-vdW-DF2 has dispersion. The cell keeps the untreated lattice, so a modified layer can be strained. Energies have no zero-point, thermal or spin–orbit terms, and none is a barrier. Each slab's energy had a search for lower electronic states, spin-polarised ones included. Each gas is the lowest of a few shapes, in each functional's own lowest spin, which needn't be the measured ground state.", "starting_surface": "Au₈₀, over 134.5 Å². The slab was cut from the bulk crystal, with 5 atomic layers. The lowest 2 are held at the bulk's places. It lacks any reconstruction that needs a larger cell or another number of atoms, which the real clean face can have.", "search": "Basin hopping with short anneals, on the learned potentials PET-MAD-XS and PET-MAD-S (1.6), which have no spin, tried 15,037 structures, with the added atoms on the surface, in its bonds and beneath it. From the lowest, 200 more were tried on another learned potential. The lowest structures on like materials, at a lower coverage (repeated at other sites) and with other added elements were also tried here, first on a learned potential. The surface's own atoms could move, but none was added or lost. A structure didn't count if a molecule had come off, if two like added atoms had bonded, if one lay among the held atoms, or if it stood over 6 Å above the starting top. DFT calculated 20 of them and relaxed 2, with PET-MAD-S choosing the optimiser's steps. DFT ranked them without spin, apart from the few that had a search for lower states. The lowest in this cell needn't be the real surface's form, nor one that it can reach.", "known_errors": "This kind's check against measurements passed for structures, and missed for energies and levels. In r²SCAN+rVV10, 25 bond lengths of adatoms on metals, Si and Ge were off by a mean 1.3% (0.03 Å), and the commonest site was right in all 30 layers, though for I on Ni(100) the lowest structure was a rebuilt one, and not the measured overlayer. It overbound H, O, Cl and I on metals by a mean 12% of the bond to the free atom (0.41 eV in 14 cases, against a mark of 8%), and by 28% in the four with a halogen. On those 14, rev-vdW-DF2 erred by 12% and RPBE by 5%. They take the lowest calculated coverage, which can be below the measured one. In r²SCAN+rVV10, eight changes of a work function, ionisation energy or electron affinity were off by a mean 38% (0.51 eV, against a mark of 25%), and 11 of 12 measured signs were right. The largest error was 87% (2.6 eV), for O on diamond, where the search found a rebuilt layer that the real surface needn't have. Against nine measured enthalpies of reactions among main-group gases, the bare electronic energies were off by a mean 2% (0.16 eV) in r²SCAN+rVV10, 8% in RPBE, 5% in rev-vdW-DF2 and 2% in HSE06. Against four of tungsten's fluorides, which also lack spin–orbit coupling, r²SCAN+rVV10 overbound by a mean 7% (0.9 eV). Removal energies haven't been checked against measurements, and aren't etch rates. They can jump by several eV between coverages, with how well the hole heals. Of about 1,600 whose remaining atoms another calculation also reached, a fifth were over 10% lower with the rest in its lowest known form. RPBE's removal energies can be far below the others'. In one test each on Si, TiN and HfO₂, relaxing the slabs in RPBE at its own volume raised them by 1, 5 and 19% (up to 0.65 eV), which closed under a fifth of that difference. A second search, twice as hard and from another seed, ended over 0.05 eV a cell above or below the first in 3 of 78 plain overlayers, and in 33 of 76 rebuilt layers. Those 33 differed by a median 3% of the mean reaction energy (0.04 eV), and four by over 10%. On the same structures and one k-point, VASP differed from our DFT code by a mean 0.7% in both 173 reaction energies (0.01 eV) and 100 removal energies (0.03 eV). Lower structures can still have been missed. A rebuilt layer's shift of levels depends on the structure that its search ended in, which all the methods share. In 76 such layers a second search moved it by a mean 22% (0.24 eV) in r²SCAN+rVV10, and by up to 2 eV, with a change of sign. It moved 78 plain overlayers' shifts by a mean 4%, and seven of those by 0.05 to 0.5 eV.", "lowest_structure_in_r²SCAN+rVV10": "Back bonds broken in the cell: 16. Added atoms that lie beneath a neighbour: 0. Atoms other than H, N, O, S and halogens that lie over 1.2 Å from the starting places that they best match: 4 Au (up to 1.9 Å).", "reaction_energies_eV (negative is downhill)": [{"reaction": "1/2 O₂(g) → O(surface)", "mean_from_the_starting_surface": {"r²SCAN+rVV10": -0.52, "RPBE": -0.04, "rev-vdW-DF2": -0.45}, "methods_on_its_sign": "they agree", "mean_from_4_to_8_in_the_cell": {"r²SCAN+rVV10": -0.57, "RPBE": -0.06, "rev-vdW-DF2": -0.48}}, {"reaction": "O(g) → O(surface)", "mean_from_the_starting_surface": {"r²SCAN+rVV10": -3.35, "RPBE": -2.94, "rev-vdW-DF2": -3.53}, "methods_on_its_sign": "they agree"}, {"reaction": "H₂O(g) → O(surface) + H₂(g)", "mean_from_the_starting_surface": {"r²SCAN+rVV10": 1.96, "RPBE": 2.32, "rev-vdW-DF2": 1.97}, "methods_on_its_sign": "they agree"}], "taking_off_an_atom": {"about": "The energy to take one atom of the surface into the gas, alone or with ligands from within 5 Å. PET-MAD-S ranked up to 12 unlike atoms that have enough within that reach, mostly with only their own and the nearest others, and DFT relaxed what the easiest of those left behind. That had no further search, so each value is an upper bound on its reaction's energy in this cell. A lone atom was taken from a modified site. Bonds and moves are net changes, since a like atom can drop into the hole. Only these products were tried.", "from_this_surface": [{"leaves_as": "Au(g)", "its_unpaired_electrons_in_r²SCAN+rVV10": 1, "energy_eV": {"r²SCAN+rVV10": 4.46, "RPBE": 3.0, "rev-vdW-DF2": 3.98}, "methods_on_the_sign": "they agree", "bonds_cut": {"Au–Au": 7, "Au–O": 1}, "atoms_tried": 2, "largest_move_of_the_rest_Å": 0.79}, {"leaves_as": "AuO(g)", "its_unpaired_electrons_in_r²SCAN+rVV10": 1, "energy_eV": {"r²SCAN+rVV10": 5.6, "RPBE": 3.71, "rev-vdW-DF2": 5.06}, "methods_on_the_sign": "they agree", "bonds_cut": {"Au–Au": 8, "Au–O": 3}, "net_bonds_gained_by_the_rest": {"Au–Au": 2}, "its_ligands": "It had none of its 1 ligand, and took 1 from other atoms.", "atoms_tried": 4, "largest_move_of_the_rest_Å": 0.6}], "from_the_starting_surface": [{"leaves_as": "Au(g)", "its_unpaired_electrons_in_r²SCAN+rVV10": 1, "energy_eV": {"r²SCAN+rVV10": 4.23, "RPBE": 2.85, "rev-vdW-DF2": 3.81}, "methods_on_the_sign": "they agree", "bonds_cut": {"Au–Au": 8}, "atoms_tried": 1, "largest_move_of_the_rest_Å": 0.12}]}, "the_modified_layer": {"about": "All in r²SCAN+rVV10, as means over each group. For the surface's own atoms, two numbers are the values before and after the modification. Bonds are judged by distance. A back bond joins two of the starting surface's atoms, other than H and terminal groups, and counts as broken once it's 25% longer or another atom has gone into it. ICOHP (more negative for a stronger covalent bond, and not a bond energy) and the bond order ICOBI come from our DFT code's own, still provisional projection, and compare only between bonds of the same elements. Bader's charges are left out where their basins are in doubt. Löwdin's depend on the projection, and show only trends.", "added_atoms": [{"atoms": "8 O, bonded to 3 Au", "height_over_those_Å": 0.52, "Bader_charge_e": -0.84, "Löwdin_charge_e": -0.83, "O–Au": {"length_Å": 2.049, "range_Å": [1.99, 2.16], "ICOHP_eV": -2.85, "ICOBI": 0.38}}], "lowest_and_highest_added_atom_over_the_starting_top_Å": [1.37, 1.37], "mean_distance_to_the_nearest_like_added_atom_Å": {"O": 2.73}, "the_surface's_atoms": [{"atoms": "8 Au, bonded to 1 O of the added atoms", "rise_Å": -0.03, "Bader_charge_e": [-0.05, 0.19], "change_of_Löwdin_charge_e": 0.25, "back_bonds_an_atom": {"before": 8.0, "kept": 7.0, "broken": 1.0}, "kept_back_bonds": {"to": "Au", "length_Å": [2.89, 2.866], "ICOHP_eV": [-0.69, -0.76], "ICOBI": [0.112, 0.121]}}, {"atoms": "4 Au, bonded to 4 O of the added atoms", "rise_Å": 1.29, "Bader_charge_e": [-0.05, 1.17], "change_of_Löwdin_charge_e": 1.18, "back_bonds_an_atom": {"before": 8.0, "kept": 4.0, "broken": 4.0}, "kept_back_bonds": {"to": "Au", "length_Å": [2.891, 3.22], "ICOHP_eV": [-0.71, -0.09], "ICOBI": [0.116, 0.014]}}], "broken_back_bonds_in_the_cell": 16}, "levels_eV": {"work_function_before_and_after": {"r²SCAN+rVV10": [5.12, 5.65], "RPBE": [4.85, 5.33], "rev-vdW-DF2": [5.31, 5.77]}, "its_change": {"r²SCAN+rVV10": 0.52, "RPBE": 0.48, "rev-vdW-DF2": 0.46}}, "other_structures": {"others_that_r²SCAN+rVV10_relaxed_to_within_0.01_to_0.2_eV_a_cell": 0}, "structure": {"about": "Relaxed in r²SCAN+rVV10, in Cartesian Å, and without its 48 deepest atoms.", "cell": [[11.597, 0.0, 0.0], [0.0, 11.597, 0.0], [0.0, 0.0, 28.0]], "added": ["O 5.71 4.35 11.56", "O 5.71 7.25 11.56", "O 5.71 1.45 11.56", "O 5.71 10.15 11.56", "O 2.98 7.25 11.56", "O 2.98 1.45 11.56", "O 2.98 4.35 11.56", "O 2.98 10.15 11.56"], "others": ["Au 4.35 5.80 11.47", "Au 4.35 8.70 11.47", "Au 4.35 0.00 11.47", "Au 4.35 2.90 11.47", "Au 7.35 10.15 10.15", "Au 7.35 1.45 10.15", "Au 7.35 4.35 10.15", "Au 7.35 7.25 10.15", "Au 1.34 1.45 10.15", "Au 1.34 4.35 10.15", "Au 1.34 7.25 10.15", "Au 1.34 10.15 10.15", "Au 10.15 7.25 10.05", "Au 10.15 4.35 10.05", "Au 10.15 10.15 10.05", "Au 10.15 1.45 10.05", "Au 5.73 0.00 8.21", "Au 5.73 2.90 8.21", "Au 5.73 5.80 8.21", "Au 5.73 8.70 8.21", "Au 2.97 2.90 8.21", "Au 2.97 8.70 8.21", "Au 2.97 0.00 8.21", "Au 2.97 5.80 8.21", "Au 8.63 5.80 8.10", "Au 0.06 5.80 8.10", "Au 8.63 8.70 8.10", "Au 8.63 0.00 8.10", "Au 8.63 2.90 8.10", "Au 0.06 2.90 8.10", "Au 0.06 8.70 8.10", "Au 0.06 0.00 8.10"]}, "run_times": ["r²SCAN+rVV10 relaxation of the starting surface in our DFT code, with other functionals' single points (80 atoms): 1,830 s on 16 vCPUs (AMD EPYC).", "r²SCAN+rVV10 relaxations of a gas in our DFT code, with other functionals' single points, 6 runs (1 to 3 atoms): 29 to 971 s each on 8 vCPUs (AMD EPYC, Intel Xeon).", "relaxations with the treatment undone, on the learned potential PET-MAD-S (1.6): 31 s on 32 vCPUs (AMD EPYC 9755).", "r²SCAN+rVV10 relaxations of the surfaces that products leave behind, in our DFT code, with other functionals' single points, 2 runs (79 to 86 atoms): 999 to 2,558 s each on 32 vCPUs (AMD EPYC).", "basin hopping on the learned potentials PET-MAD-XS and PET-MAD-S (1.6), 2 runs (88 atoms): 1,205 to 1,325 s each on 16 vCPUs (AMD EPYC, Intel Xeon).", "random changes to structures, with no calculation: 8 s on 4 vCPUs (AMD EPYC).", "relaxations with a learned potential, and not DFT, 4 runs (88 atoms): 1 to 9 s each on one shared H100.", "r²SCAN+rVV10 relaxations of a coverage's candidates in our DFT code, with other functionals' single points (88 atoms): 3,773 s on 32 vCPUs (Intel Xeon 6975P-C)."]}